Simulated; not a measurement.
{"material": "amorphous SiO₂/largely crystalline HfO₂ with an oxide layer of Ac, at 3.6×10¹⁴ cations/cm²", "family": "thinner and thicker dipole layers between amorphous silica and largely crystalline hafnia", "design": {"dopant": "Ac", "codopant": null, "share": 50, "cations": 4}, "added_cations_1e14_per_cm2": {"Ac": 3.63}, "method": "Learned potentials made this structure. NEP89 quenched the two films, and PET-MAD relaxed them, and then, with every mass set to 25 u, melted the middle of the stack at 5000 K, held it at 3200 K for 4.5 ps, cooled it to 1400 K in 9 ps and then to 100 K, and relaxed it. r²SCAN at 500 eV (PAW, Γ point, dipole correction) then relaxed it for up to 12 steps, towards 0.12 eV/Å. Atoms tagged 0 stayed where the potentials put them, and those tagged 2 moved as one body. The undoped stacks' and crystalline oxides' values were calculated beforehand in the DFT code, with the same PAW files. A threshold shift is the vacuum step of a blank, which is the same stack with a layer of HfO₂, less this stack's. The blank's layer has as many cations as this one. What HSE06 adds to the blank is taken from a blank with eight. No cell was tested for whether bonds still join the silica to the hafnia.", "check_against_measurements": "At this dose the method failed its check. With La, Al and Y, mean shifts from the blank were 0.165 V off, where predicting no shift gives 0.166, though the three came out in the measured order. From the stack with no layer, which wasn't the check's zero, they were 0.05 V off. The measured values were interpolated or scaled from other doses, and the other elements and quantities are unchecked at this one. No measured shift was compared for Ac.", "limits": "There is no silicon channel, gate metal or fixed charge, and the layer was put at the interface by hand. The potentials have no explicit long-range electrostatics. PET-MAD's energies favour large dipoles more than r²SCAN's do, so it probably exaggerates differences between layers. The slab's free faces can set its gap. The melt's height is fixed by an assumed volume for each oxide, which the added thickness mostly repeats.", "note": "This is one small glass. Its step scatters from glass to glass by 0.6 to 1.2 V, depending on the layer, so only the mean of many is a prediction. A state's shares are as the DFT code divides it among the atoms, and another division would give other shares.", "zero_of_the_shifts": "The blank only adds HfO₂ to HfO₂, which should shift nothing, yet its vacuum step lies 0.21 ± 0.05 V from that of the stack with no layer, for an unknown cause. So the zero of these shifts is unsure by about that much, and those from the blank were mostly more negative than the measured ones.", "threshold_shift_of_all_cells_V": {"mean": -0.321, "standard_error": 0.074, "cells": 128, "mean_from_the_stack_with_no_layer": -0.108}, "r2SCAN": {"vacuum_step_hafnia_less_silica_eV": -1.823, "slab_gap_eV": 3.507, "highest_filled_state_shares": {"Si": 0.04, "O": 0.95, "Hf": 0.0, "Ac": 0.02}, "lowest_empty_state_shares": {"Si": 0.0, "O": 0.42, "Hf": 0.58, "Ac": 0.0}, "threshold_shift_V": 0.489, "largest_force_left_eV_per_angstrom": 0.085, "dopants": {"Ac": {"effective_coordination_number": 5.6, "oxygen_bond_angstrom": 2.573, "share_of_its_oxygens_on_Si": 0.74, "share_of_its_oxygens_on_Hf": 0.42}}, "Si_O_Si_bridges": 41, "oxygens_on_one_Si": 14, "O_O_bonds": 0}, "structure_from_the_learned_potentials": {"cell_angstrom": [10.5, 10.5, 29.0], "elements": "Si O O Si Si O O O O Si O O O Si O Si O Si O O O O Si O Si Si Si Si O O Si O O O Si Si Si Si O O O O Si O O O Si O O O O O O O O Si O O O O O O O O O Si O Si O Si O Si O O O Hf O O Hf O Hf Hf Hf O O Hf Hf O Hf O O O Hf O Hf O O O O O Hf Hf O O Hf O Hf O O O O O O Hf Hf O O Hf O O O O O Hf O Hf O O O Hf O Hf O O O Hf Hf O O Hf O O O O O Ac Ac Ac O O O Ac O O", "tags": "0111101011101010110111000111001100110100100001010011111111011110001000012122112121212112222112111121222122111121111221221211222222122112121121211111111111", "positions_angstrom": [[6.169, 8.598, 8.807], [0.116, 10.457, 12.096], [9.79, 3.114, 10.127], [9.323, 10.041, 11.195], [9.464, 5.446, 13.72], [3.147, 6.063, 7.048], [0.564, 2.562, 12.366], [7.966, 6.501, 6.304], [5.541, 7.967, 10.176], [6.684, 9.469, 12.964], [7.583, 0.603, 17.781], [3.481, 0.656, 8.467], [5.874, 5.54, 11.513], [1.668, 5.991, 7.738], [6.223, 7.895, 12.674], [1.436, 3.488, 6.439], [4.661, 8.178, 15.142], [1.208, 1.093, 12.614], [7.749, 8.847, 8.998], [4.764, 5.137, 13.784], [4.969, 1.26, 10.482], [1.321, 7.249, 11.954], [9.06, 3.06, 6.784], [9.16, 4.525, 7.429], [2.323, 1.757, 8.655], [0.015, 3.786, 11.415], [4.514, 4.959, 12.164], [1.888, 6.213, 10.861], [2.502, 4.258, 5.426], [5.231, 5.897, 5.648], [8.706, 7.768, 9.73], [0.356, 5.314, 14.526], [0.892, 1.212, 9.177], [1.892, 6.64, 9.218], [6.342, 7.06, 11.274], [7.881, 3.437, 15.199], [6.396, 6.218, 6.792], [3.423, 8.155, 16.14], [6.425, 4.864, 7.729], [9.197, 1.808, 7.818], [7.4, 9.26, 14.421], [5.918, 7.503, 7.647], [6.14, 3.351, 7.152], [2.119, 2.193, 7.103], [5.834, 2.175, 8.221], [2.92, 2.777, 9.782], [3.899, 4.96, 6.075], [2.31, 7.047, 15.766], [10.445, 3.09, 5.844], [4.702, 3.563, 6.403], [3.898, 0.468, 18.029], [2.724, 1.201, 11.917], [1.161, 4.758, 10.875], [9.514, 4.707, 12.273], [3.39, 5.83, 11.432], [3.736, 2.154, 11.053], [4.302, 3.356, 11.973], [8.985, 0.662, 10.113], [7.493, 2.953, 6.269], [1.567, 0.487, 14.044], [7.875, 6.925, 10.823], [9.806, 8.654, 10.506], [8.035, 4.791, 14.282], [9.209, 6.753, 8.636], [0.376, 6.528, 6.817], [5.028, 0.92, 8.886], [7.941, 9.83, 11.993], [9.854, 1.72, 9.3], [5.696, 10.062, 8.386], [9.309, 6.097, 7.187], [1.32, 4.409, 7.798], [4.796, 4.228, 15.157], [7.386, 10.126, 21.757], [8.99, 3.725, 16.32], [2.132, 2.39, 23.522], [5.636, 3.762, 22.047], [3.868, 3.464, 18.139], [10.395, 6.047, 17.594], [3.888, 6.345, 23.15], [2.552, 9.565, 16.186], [2.135, 3.76, 22.049], [7.706, 0.311, 15.665], [9.135, 9.012, 22.05], [5.774, 0.849, 19.616], [5.638, 5.2, 23.573], [7.453, 1.991, 19.51], [0.261, 7.09, 19.312], [7.384, 7.6, 21.565], [0.388, 6.347, 23.15], [0.383, 7.599, 21.565], [9.135, 7.642, 23.523], [5.628, 8.67, 19.85], [2.064, 10.073, 18.212], [5.637, 10.45, 23.572], [4.056, 1.993, 19.438], [9.291, 9.768, 16.16], [7.321, 5.866, 17.697], [2.393, 8.926, 19.887], [2.132, 7.64, 23.525], [0.518, 8.644, 18.085], [2.135, 9.011, 22.051], [7.387, 6.347, 23.149], [3.88, 7.599, 21.566], [9.074, 3.391, 19.915], [0.386, 1.098, 23.147], [0.385, 10.125, 21.759], [0.256, 2.044, 19.445], [5.427, 6.12, 19.434], [2.145, 1.355, 19.683], [0.464, 3.562, 18.232], [0.382, 2.348, 21.563], [4.797, 5.323, 16.38], [8.991, 6.065, 19.702], [9.051, 4.599, 18.161], [7.32, 7.257, 19.361], [9.135, 10.45, 23.573], [3.879, 2.348, 21.564], [5.628, 4.548, 18.194], [0.387, 4.876, 21.76], [2.136, 10.449, 23.574], [2.153, 6.246, 19.25], [5.633, 2.392, 23.518], [9.032, 8.585, 19.796], [3.773, 7.346, 19.534], [2.138, 5.199, 23.574], [3.886, 1.098, 23.148], [9.133, 2.392, 23.519], [3.886, 4.875, 21.76], [5.633, 7.641, 23.521], [9.136, 3.762, 22.047], [8.111, 1.943, 14.633], [7.386, 1.098, 23.146], [3.885, 10.124, 21.76], [9.142, 0.821, 19.71], [5.638, 3.402, 19.985], [5.635, 9.012, 22.049], [5.736, 9.956, 18.124], [7.381, 2.351, 21.562], [3.584, 3.191, 15.17], [9.299, 9.854, 18.177], [9.137, 5.2, 23.573], [7.262, 8.521, 17.738], [7.386, 4.877, 21.757], [7.233, 3.339, 18.076], [5.748, 0.064, 16.162], [6.808, 7.082, 15.376], [3.923, 0.726, 14.7], [0.697, 8.122, 14.052], [9.08, 7.028, 13.822], [0.42, 0.678, 17.912], [5.511, 0.016, 13.093], [1.716, 4.79, 16.512], [4.054, 8.209, 17.695], [6.232, 3.467, 15.432]]}, "structure_after_r2SCAN": {"cell_angstrom": [10.5, 10.5, 29.0], "elements": "Si O O Si Si O O O O Si O O O Si O Si O Si O O O O Si O Si Si Si Si O O Si O O O Si Si Si Si O O O O Si O O O Si O O O O O O O O Si O O O O O O O O O Si O Si O Si O Si O O O Hf O O Hf O Hf Hf Hf O O Hf Hf O Hf O O O Hf O Hf O O O O O Hf Hf O O Hf O Hf O O O O O O Hf Hf O O Hf O O O O O Hf O Hf O O O Hf O Hf O O O Hf Hf O O Hf O O O O O Ac Ac Ac O O O Ac O O", "tags": "0111101011101010110111000111001100110100100001010011111111011110001000012122112121212112222112111121222122111121111221221211222222122112121121211111111111", "positions_angstrom": [[6.169, 8.598, 8.807], [0.165, 10.478, 12.061], [9.806, 3.133, 10.08], [9.366, 10.047, 11.185], [9.374, 5.439, 13.631], [3.147, 6.063, 7.048], [0.533, 2.596, 12.355], [7.966, 6.501, 6.304], [5.547, 7.97, 10.17], [6.718, 9.475, 12.957], [7.555, 0.499, 17.799], [3.481, 0.656, 8.467], [5.881, 5.555, 11.478], [1.668, 5.991, 7.738], [6.228, 7.91, 12.66], [1.436, 3.488, 6.439], [4.571, 8.192, 15.101], [1.196, 1.14, 12.628], [7.749, 8.847, 8.998], [4.798, 5.142, 13.77], [4.959, 1.264, 10.478], [1.29, 7.269, 11.928], [9.06, 3.06, 6.784], [9.16, 4.525, 7.429], [2.323, 1.757, 8.655], [0.003, 3.808, 11.379], [4.526, 4.98, 12.145], [1.884, 6.23, 10.865], [2.502, 4.258, 5.426], [5.231, 5.897, 5.648], [8.724, 7.784, 9.724], [0.268, 5.314, 14.431], [0.892, 1.212, 9.177], [1.892, 6.64, 9.218], [6.359, 7.074, 11.267], [7.844, 3.401, 15.137], [6.396, 6.218, 6.792], [3.354, 8.074, 16.118], [6.425, 4.864, 7.729], [9.197, 1.808, 7.818], [7.374, 9.246, 14.432], [5.918, 7.503, 7.647], [6.14, 3.351, 7.152], [2.119, 2.193, 7.103], [5.834, 2.175, 8.221], [2.918, 2.779, 9.776], [3.899, 4.96, 6.075], [2.268, 6.937, 15.766], [10.445, 3.09, 5.844], [4.702, 3.563, 6.403], [3.841, 0.343, 18.025], [2.723, 1.237, 11.943], [1.178, 4.764, 10.88], [9.456, 4.733, 12.172], [3.384, 5.859, 11.454], [3.737, 2.168, 11.054], [4.317, 3.383, 11.942], [8.982, 0.679, 10.129], [7.493, 2.953, 6.269], [1.506, 0.582, 14.083], [7.898, 6.957, 10.831], [9.842, 8.683, 10.451], [7.969, 4.722, 14.179], [9.209, 6.753, 8.636], [0.376, 6.528, 6.817], [5.028, 0.92, 8.886], [8.017, 9.796, 12.026], [9.854, 1.72, 9.3], [5.696, 10.062, 8.386], [9.309, 6.097, 7.187], [1.32, 4.409, 7.798], [4.767, 4.186, 15.116], [7.329, 9.973, 21.739], [8.929, 3.745, 16.268], [2.075, 2.238, 23.504], [5.58, 3.609, 22.029], [3.831, 3.333, 18.105], [10.344, 5.94, 17.602], [3.831, 6.193, 23.132], [2.454, 9.469, 16.178], [2.079, 3.608, 22.031], [7.686, 0.271, 15.678], [9.078, 8.859, 22.032], [5.721, 0.726, 19.608], [5.582, 5.047, 23.555], [7.399, 1.867, 19.484], [0.21, 6.951, 19.296], [7.328, 7.447, 21.548], [0.331, 6.194, 23.132], [0.326, 7.446, 21.547], [9.079, 7.489, 23.505], [5.57, 8.543, 19.847], [2.004, 9.957, 18.197], [5.581, 10.298, 23.554], [4.003, 1.871, 19.403], [9.243, 9.684, 16.171], [7.264, 5.756, 17.705], [2.354, 8.814, 19.881], [2.076, 7.488, 23.507], [0.467, 8.532, 18.109], [2.078, 8.858, 22.033], [7.331, 6.194, 23.131], [3.824, 7.446, 21.548], [9.01, 3.261, 19.905], [0.329, 0.945, 23.129], [0.329, 9.972, 21.741], [0.194, 1.924, 19.414], [5.356, 5.992, 19.414], [2.088, 1.262, 19.66], [0.377, 3.431, 18.192], [0.325, 2.196, 21.545], [4.757, 5.247, 16.368], [8.934, 5.934, 19.714], [8.995, 4.496, 18.152], [7.256, 7.128, 19.341], [9.079, 10.297, 23.555], [3.822, 2.196, 21.546], [5.582, 4.432, 18.161], [0.331, 4.723, 21.742], [2.08, 10.296, 23.556], [2.099, 6.124, 19.301], [5.576, 2.239, 23.5], [8.97, 8.45, 19.796], [3.716, 7.228, 19.508], [2.082, 5.046, 23.557], [3.83, 0.945, 23.13], [9.076, 2.239, 23.501], [3.829, 4.722, 21.742], [5.577, 7.489, 23.503], [9.079, 3.61, 22.029], [8.113, 1.894, 14.631], [7.33, 0.946, 23.128], [3.828, 9.972, 21.742], [9.096, 0.693, 19.726], [5.595, 3.276, 19.965], [5.578, 8.86, 22.031], [5.686, 9.851, 18.106], [7.325, 2.198, 21.545], [3.539, 3.168, 15.089], [9.244, 9.732, 18.182], [9.08, 5.048, 23.555], [7.207, 8.414, 17.743], [7.33, 4.725, 21.739], [7.182, 3.209, 18.04], [5.734, 0.02, 16.182], [6.736, 7.019, 15.296], [3.902, 0.644, 14.671], [0.63, 8.095, 14.076], [8.967, 7.006, 13.786], [0.359, 0.555, 17.906], [5.568, 0.048, 13.05], [1.61, 4.637, 16.375], [3.996, 8.102, 17.671], [6.195, 3.408, 15.389]]}, "run_times": ["melt and quench of 2 cells with the learned potential PET-MAD, 64 runs (154 atoms): 1,925 to 4,629 s each on 4 vCPUs (AMD EPYC, Intel Xeon).", "r²SCAN relaxation, 128 runs (154 atoms): 229 to 1,231 s each on 16 vCPUs (AMD EPYC, Intel Xeon).", "HSE06 single point, 4 runs (154 atoms): 626 to 1,275 s each on 16 vCPUs (AMD EPYC)."]}